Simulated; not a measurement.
{"formula": "YTaO4", "space_group": "C2/c", "property": "phonon spectrum", "method": {"name": "harmonic phonons by finite displacements in r²SCAN", "program": "The DFT code for the forces and phonopy 4.13 for the interpolation, with our own scripts for the force constants and sums", "known_error": "In our tests of r²SCAN on insulators without moments, the highest optical frequency at Γ, without any longitudinal shift, was typically 1.3% from the measured one (91 crystals) and the entropy at 298 K 1.2% (62), with nine in ten within about 6 and 4%, but one soft polar mode was 30% too low."}, "notes": ["The force constants are from frozen waves at 9 distinct wavevectors, on a superlattice that is at least 13 Å across.", "The LO–TO splitting is from Born charges and ε∞ found by perturbation theory with r²SCAN.", "The optical frequencies at Γ are without the shift of the longitudinal modes.", "The sums over the modes are given whether or not the crystal survives to each temperature, and leave out anharmonicity and thermal expansion.", "An instability between the calculated wavevectors could be missed, as could a weak one to a uniform strain.", "The Debye temperature is that of a Debye spectrum with the same mean frequency, and can lie far from the usual one, which rests on the sound waves.", "The dispersion's lines are in the reciprocal axes of the conventional cell, and run from Γ up to the wave that doubles the primitive cell. A point with * is interpolated, which is least sure for the lowest branches, and can make a real mode imaginary. At ζ = 0 the longitudinal modes have their shift for that direction.", "Wavevectors q are in the reciprocal axes of the conventional cell. After ≡ comes the shortest equivalent one.", "The values leave out spin–orbit coupling.", "The remaining notes are on the crystal's structure and ground state.", "In a wide-gap oxide of Ti, V, Nb, Ta, Mo or W, the gap in r²SCAN is typically 0 to 15% below the measured edge of absorption, by our tests."], "values": {"has_imaginary_modes": false, "highest_frequency_cm-1": 837, "optical_frequencies_at_gamma_cm-1": [115, 122, 156, 159, 162, 177, 196, 202, 214, 217, 220, 237, 261, 288, 323, 330, 343, 345, 373, 393, 422, 438, 447, 479, 544, 547, 638, 659, 663, 670, 703, 801, 820], "highest_longitudinal_frequency_at_gamma_cm-1": 834, "frequencies_at_zone_boundary_cm-1": {"q = (1, 0, 0) ≡ (0, 1, 0)": [72, 72, 98, 100, 110, 134, 139, 173, 174, 175, 192, 204, 205, 225, 249, 267, 292, 303, 315, 346, 405, 419, 424, 432, 436, 451, 494, 523, 551, 662, 666, 698, 702, 716, 824, 831], "q = (1/2, 1/2, 1/2)": [76, 96, 114, 125, 136, 152, 167, 173, 187, 189, 191, 212, 235, 252, 259, 284, 320, 325, 326, 351, 367, 380, 388, 438, 457, 467, 481, 493, 604, 613, 657, 661, 682, 798, 799, 837], "q = (1/2, 1/2, 0)": [85, 87, 108, 125, 128, 147, 166, 172, 177, 192, 203, 218, 220, 232, 238, 283, 287, 314, 326, 348, 379, 383, 418, 423, 447, 460, 481, 496, 615, 640, 644, 648, 722, 759, 815, 820], "q = (0, 0, 1/2)": [96, 96, 107, 107, 141, 141, 150, 150, 200, 200, 227, 227, 245, 245, 304, 304, 327, 327, 336, 336, 368, 368, 393, 393, 460, 460, 484, 484, 606, 606, 657, 657, 734, 734, 813, 813], "q = (1, 0, 1/2)": [96, 96, 117, 117, 127, 127, 150, 150, 202, 202, 231, 231, 238, 238, 255, 255, 337, 337, 361, 361, 366, 366, 420, 420, 462, 462, 483, 483, 607, 607, 648, 648, 730, 730, 820, 820]}, "dispersion_cm-1": {"(ζ, 0, 0)": {"ζ = 0": [0, 0, 0, 115, 122, 156, 159, 165, 188, 196, 210, 214, 220, 237, 243, 261, 288, 323, 330, 345, 373, 384, 409, 422, 438, 447, 479, 544, 611, 638, 663, 670, 703, 770, 801, 820], "ζ = 1/2*": [76, 85, 113, 129, 133, 135, 162, 172, 187, 196, 203, 206, 224, 236, 238, 267, 288, 313, 329, 358, 362, 417, 420, 424, 424, 463, 477, 495, 615, 636, 646, 651, 733, 751, 815, 819], "ζ = 1": [72, 72, 98, 100, 110, 134, 139, 173, 174, 175, 192, 204, 205, 225, 249, 267, 292, 303, 315, 346, 405, 419, 424, 432, 436, 451, 494, 523, 551, 662, 666, 698, 702, 716, 824, 831]}, "(0, ζ, 0)": {"ζ = 0": [0, 0, 0, 115, 122, 156, 160, 162, 177, 196, 202, 214, 217, 220, 237, 281, 323, 330, 338, 343, 345, 373, 393, 422, 447, 479, 501, 547, 552, 659, 663, 670, 703, 734, 820, 834], "ζ = 1/2*": [36, 45, 77, 115, 119, 136, 152, 160, 181, 184, 192, 212, 220, 221, 241, 278, 303, 317, 318, 341, 379, 394, 413, 423, 448, 468, 498, 537, 549, 659, 665, 682, 704, 727, 822, 833], "ζ = 1": [72, 72, 98, 100, 110, 134, 139, 173, 174, 175, 192, 204, 205, 225, 249, 267, 292, 303, 315, 346, 405, 419, 424, 432, 436, 451, 494, 523, 551, 662, 666, 698, 702, 716, 824, 831]}, "(0, 0, ζ)": {"ζ = 0": [0, 0, 0, 115, 122, 156, 159, 173, 179, 196, 214, 216, 220, 237, 260, 261, 288, 323, 330, 345, 347, 373, 416, 422, 438, 447, 479, 544, 638, 650, 663, 670, 703, 765, 801, 820], "ζ = 1/4": [63, 65, 108, 116, 139, 146, 163, 167, 183, 194, 214, 224, 239, 247, 250, 279, 307, 317, 334, 336, 361, 364, 406, 420, 442, 461, 476, 514, 620, 647, 654, 660, 709, 758, 809, 818], "ζ = 1/2": [96, 96, 107, 107, 141, 141, 150, 150, 200, 200, 227, 227, 245, 245, 304, 304, 327, 327, 336, 336, 368, 368, 393, 393, 460, 460, 484, 484, 606, 606, 657, 657, 734, 734, 813, 813]}}, "density_of_states": {"bin_width_cm-1": 50, "percent_of_modes": [0, 5, 11, 11, 11, 6, 10, 6, 7, 8, 1, 2, 5, 6, 3, 2, 6]}, "mean_frequency_cm-1": 367, "mean_frequency_by_element_cm-1": {"Y": 189, "Ta": 184, "O": 458}, "debye_temperature_of_the_mean_frequency_K": 705, "widest_gap_cm-1": 0, "zero_point_energy_meV_per_atom": 68.3, "vibrational_free_energy_meV_per_atom": {"50 K": 68, "100 K": 67, "200 K": 58, "298 K": 42, "600 K": -44, "1000 K": -212}, "vibrational_entropy_J_per_K_mol_atoms": {"50 K": 1.1, "100 K": 4.6, "200 K": 12.5, "298 K": 19.2, "600 K": 34.1, "1000 K": 46.2}, "isochoric_heat_capacity_J_per_K_mol_atoms": {"50 K": 2.7, "100 K": 7.8, "200 K": 15.0, "298 K": 18.8, "600 K": 23.0, "1000 K": 24.2}, "isochoric_specific_heat_at_298_K_J_per_g_K": 0.339, "mean_on_site_force_constant_N_per_m": {"Y": 217, "Ta": 621, "O": 234}, "rms_displacement_along_one_axis_at_298_K_Å": {"Y": 0.063, "Ta": 0.057, "O": 0.077}, "rms_displacement_along_one_axis_at_0_K_Å": {"Y": 0.034, "Ta": 0.027, "O": 0.054}, "rms_displacement_by_axis_at_298_K_Å": {"Y": {"a": 0.064, "b": 0.063, "c": 0.065}, "Ta": {"a": 0.058, "b": 0.061, "c": 0.053}, "O": {"a": 0.078, "b": 0.075, "c": 0.078}}}, "measured": ["The measured highest Raman-active phonon that isn't an LO mode is 825 cm⁻¹, at room temperature, by Raman spectroscopy (Feng et al., Physical Review B, 2014).", "A measured frequency includes anharmonicity, which a harmonic one leaves out, and a mode that the measurement doesn't see can lie higher.", "Measured on YTaO4 (M' monoclinic, P2/c): standard entropy 115.6 J/(mol K) (powder, 298 K, cryogenic heat capacity measurements)."], "structure": {"cell": {"a": 6.99, "b": 10.966, "c": 5.06, "beta": 130.65}, "sites": [["Y", "4e", 0, 0.1314, 0.25], ["Ta", "4e", 0, 0.6018, 0.25], ["O", "8f", 0.1575, 0.2903, 0.6607], ["O", "8f", 0.2426, 0.4686, 0.2118]], "relaxed_in": "r²SCAN", "starting_structure": "a calculated one from the Materials Project"}, "ground_state": {"method": "r²SCAN", "program": "dft", "energy_above_hull_meV_per_atom": 0, "magnetic_order": "none"}, "notes_on_the_results": {"notes": ["The zone's boundary is listed only where a wave doubles the cell. The softest mode there has 60% of its kinetic energy on Ta and 30% on Y, and moves the atoms mostly along a.", "The spectrum has no gap wider than 6 cm⁻¹."]}, "run_times": {"this_property": ["r²SCAN single point, 21 runs (12 atoms, 128 k-points): 14 to 27 s each on 4 vCPUs (AMD EPYC), summing to 8.5 min.", "r²SCAN single point, 100 runs: from 10 s (24 atoms, 64 k-points) to 55 s (48 atoms, 32 k-points) on 16 vCPUs (AMD EPYC), summing to 35 min.", "r²SCAN DFPT permittivity and Born charges with their ground state (12 atoms, 75 k-points, further k-points of its own for the field's response): 6 s on 16 vCPUs (AMD EPYC).", "phonopy, phonon spectrum and thermal properties from given force constants (12 atoms): 7 s on 4 vCPUs (AMD EPYC).", "phonopy, phonon density of states from given force constants (12 atoms): 5 s on 4 vCPUs (AMD EPYC).", "phonopy, phonon dispersion from given force constants (12 atoms): 2 s on 4 vCPUs (AMD EPYC).", "Together these used 9.8 vCPU-hours."]}}